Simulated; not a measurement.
{"material": "Nb₃Ga₂ on N-terminated diamond(001)", "family": "contacts to diamond", "design": {"semiconductor": "diamond", "face": "(001)", "contact": "Nb3Ga2", "termination": "N"}, "name": "Nb₃Ga₂ on N-terminated diamond(001)", "semiconductor": "diamond", "semiconductor_face": "(001)", "contact": "Nb3Ga2", "contact_structure": "relaxed from COD 1523839", "contact_space_group": "P4/mbm", "spin": "none, so any magnetic order is left out", "terminating_element": "N", "segregated_element": null, "method": "Periodic cells of alternating semiconductor and contact, each with two interfaces and its own orientation of the contact, which takes the strain. The learned potential PET-MAD chose each cell's endings and arrangement. Our DFT code then relaxed all but the semiconductor's middle in r²SCAN (PAW, 480 eV). A barrier joins r²SCAN's Fermi level to the bulk's HSE06 band edges through the electrostatic potential in that middle, with spin–orbit coupling in the valence edge. It and the interface energy are means of the cell's two interfaces. The interface energy is against the bulk semiconductor and the strained contact, whose strain energy is the learned potential's, at the chemical potentials given, which are in the middle of any range that is left free, and against the pure element for any added atoms. That with no reservoir has each cell at the potentials that favour it least, of those that the two crystals allow. A relaxation has settled once its forces are under 0.12 eV/Å and the next step promises under 0.03 eV, or once they are under 0.35 eV/Å and two steps have gained under 0.03 eV.", "check_against_measurements": {"summary": "This method failed its comparison with measurements on such contacts. Against published hole barriers of 38 contacts on bare or terminated diamond, it was 0.62 eV off (root mean square), and 0.31 eV too high on average. The difference between two contacts or terminations was 0.66 eV off, which ties with the 0.67 eV of predicting none. Compounds and interface energies are unchecked. That comparison came before terminated faces were made to keep their order, and a rerun of most of those cases was no better. The calculated gap is 5.30 eV, against a measured 5.47 (as quoted by Baumann and Nemanich, Journal of Applied Physics 83, 2072, 1998). So these values are this method's, and aren't known to be a real contact's.", "properties": {}}, "notes": ["every interface is clean and at 0 K; the search lets the outer 3 to 4 Å of each crystal mix, which for a reactive metal can take up most or all of the contact, as that may be only 11 Å thick", "the search is short and can miss the lowest arrangement, and the barriers have no image lowering or band bending", "the k-mesh is shifted to leave out the zone's centre, so states at a band's very edge aren't sampled; a negative barrier means that the Fermi level lies in the band, and its size is rough", "VASP supplied the band edges' small steps from the k-mesh to the true extrema, and the spin–orbit shift", "each face has one terminating atom for each of its outer atoms, and the search favoured arrangements that keep that layer on it under the contact"], "electron_barrier_eV": 3.85, "hole_barrier_eV": 1.45, "hse06_band_gap_eV": 5.3, "interface_energy_J_per_m2": 2.87, "interface_energy_with_no_reservoir_J_per_m2": 3.08, "values_are": "means over the cells", "cells_without_a_result": 0, "barrier_standard_error_eV": 0.12, "barrier_standard_error_is": "from the 0.17 eV by which such a contact's cells usually scatter", "chemical_potentials_against_the_elements_eV": {"C": 0.0, "Nb": -0.37, "Ga": -0.56}, "cells": [{"contact_face": "(001)", "contact_strains_percent": [3.1, 3.1], "area_angstrom2": 50.7, "formula": "C152Ga16N16Nb28", "electron_barrier_eV": 3.89, "hole_barrier_eV": 1.41, "interface_energy_J_per_m2": 2.66, "k_mesh": [4, 4, 1], "largest_force_eV_per_angstrom": 0.129, "relaxation_settled": true, "thickest_mixed_layer_angstrom": 0.0, "contact_atoms": 44, "contact_atoms_over_3.6_angstrom_from_the_semiconductors": 36, "structure_from_the_learned_potential": {"lattice_angstrom": [[5.035, 5.035, 0.0], [-5.035, 5.035, 0.0], [0.006, -0.117, 34.269]], "species": ["Nb", "Ga", "Ga", "Nb", "Ga", "Ga", "Nb", "Nb", "Nb", "Nb", "N", "N", "N", "N", "N", "N", "N", "N", "C", "C", "C", "C", "C", "C", "C", "C", "C", "C", "C", "C", "C", "C", "C", "C", "C", "C", "C", "C", "C", "C", "C", "C", "C", "C", "C", "C", "C", "C", "C", "C", "C", "C", "C", "C", "C", "C", "C", "C", "C", "C", "C", "C", "C", "C", "C", "C", "C", "C", "C", "C", "C", "C", "C", "C", "C", "C", "C", "C", "C", "C", "C", "C", "C", "C", "C", "C", "C", "C", "C", "C", "C", "C", "C", "C", "C", "C", "C", "C", "C", "C", "C", "C", "C", "C", "C", "C", "C", "C", "C", "C", "C", "C", "C", "C", "C", "C", "C", "C", "C", "C", "C", "C", "C", "C", "C", "C", "C", "C", "C", "C", "C", "C", "C", "C", "C", "C", "C", "C", "C", "C", "C", "C", "C", "C", "C", "C", "C", "C", "C", "C", "C", "C", "C", "C", "C", "C", "C", "C", "C", "C", "C", "C", "C", "C", "C", "C", "C", "C", "C", "C", "N", "N", "N", "N", "N", "N", "N", "N", "Nb", "Nb", "Nb", "Nb", "Nb", "Ga", "Ga", "Ga", "Ga", "Nb", "Nb", "Nb", "Nb", "Nb", "Nb", "Nb", "Ga", "Ga", "Ga", "Ga", "Nb", "Nb", "Nb", "Nb", "Nb", "Nb", "Ga", "Ga", "Ga", "Ga", "Nb", "Nb", "Nb", "Nb"], "cartesian_positions_angstrom": [[-2.507, 2.587, -12.053], [-3.746, 5.117, -12.122], [3.746, 5.116, -12.119], [2.505, 2.586, -12.054], [0.001, 3.935, -11.989], [-0.002, 6.401, -11.868], [-0.0, 8.605, -10.462], [0.001, 1.692, -10.335], [-2.124, 4.898, -9.93], [2.124, 4.899, -9.932], [1.371, 3.047, -9.515], [-1.363, 3.049, -9.512], [-3.736, 6.03, -8.801], [3.733, 6.034, -8.801], [-3.734, 3.795, -8.768], [3.731, 3.791, -8.771], [-1.252, 6.385, -8.772], [1.258, 6.379, -8.772], [-1.335, 2.342, -8.188], [1.335, 2.339, -8.192], [1.272, 7.584, -8.002], [-1.271, 7.587, -7.999], [1.28, 5.218, -7.966], [-1.272, 5.224, -7.964], [-3.792, 4.956, -7.897], [3.805, 4.955, -7.9], [0.002, 2.503, -7.275], [0.005, 5.036, -7.16], [2.527, 7.551, -7.142], [-2.53, 7.543, -7.144], [-0.002, 7.576, -7.092], [2.516, 5.051, -7.056], [-2.507, 5.046, -7.053], [0.007, 10.038, -7.034], [0.014, 3.764, -6.315], [-0.006, 1.273, -6.251], [2.492, 3.77, -6.235], [-2.48, 3.772, -6.226], [0.006, 6.304, -6.225], [2.524, 6.31, -6.206], [-2.529, 6.302, -6.202], [-0.003, 8.797, -6.177], [1.254, 3.759, -5.361], [-1.234, 3.765, -5.365], [1.258, 6.298, -5.329], [-1.25, 6.293, -5.335], [-1.258, 1.284, -5.339], [1.247, 1.277, -5.34], [-1.273, 8.804, -5.316], [1.274, 8.804, -5.327], [-1.252, 5.029, -4.456], [1.252, 5.028, -4.458], [1.247, 2.52, -4.448], [-1.247, 2.528, -4.447], [3.777, 5.043, -4.448], [-3.776, 5.038, -4.449], [1.263, 7.554, -4.439], [-1.266, 7.546, -4.441], [0.0, 0.0, -3.561], [0.0, 2.518, -3.561], [-2.518, 2.518, -3.561], [-2.518, 5.036, -3.561], [2.518, 2.518, -3.561], [2.518, 5.036, -3.561], [0.0, 5.036, -3.561], [0.0, 7.553, -3.561], [0.0, 1.259, -2.67], [0.0, 3.777, -2.67], [-2.518, 3.777, -2.67], [-2.518, 6.294, -2.67], [2.518, 3.777, -2.67], [2.518, 6.294, -2.67], [0.0, 6.294, -2.67], [0.0, 8.812, -2.67], [-3.777, 3.777, -1.78], [1.259, 1.259, -1.78], [-1.259, 1.259, -1.78], [-1.259, 3.777, -1.78], [-1.259, 6.294, -1.78], [3.777, 3.777, -1.78], [1.259, 3.777, -1.78], [1.259, 6.294, -1.78], [-3.777, 5.036, -0.89], [1.259, 2.518, -0.89], [-1.259, 2.518, -0.89], [-1.259, 5.036, -0.89], [-1.259, 7.553, -0.89], [3.777, 5.036, -0.89], [1.259, 5.036, -0.89], [1.259, 7.553, -0.89], [-2.518, 2.518, 0.0], [-2.518, 5.036, 0.0], [0.0, 0.0, 0.0], [0.0, 2.518, 0.0], [0.0, 5.036, 0.0], [0.0, 7.553, 0.0], [2.518, 2.518, 0.0], [2.518, 5.036, 0.0], [-2.518, 3.777, 0.89], [-2.518, 6.294, 0.89], [0.0, 1.259, 0.89], [0.0, 3.777, 0.89], [0.0, 6.294, 0.89], [0.0, 8.812, 0.89], [2.518, 3.777, 0.89], [2.518, 6.294, 0.89], [-1.259, 1.259, 1.78], [-1.259, 3.777, 1.78], [-3.777, 3.777, 1.78], [1.259, 1.259, 1.78], [1.259, 3.777, 1.78], [1.259, 6.294, 1.78], [-1.259, 6.294, 1.78], [3.777, 3.777, 1.78], [-1.259, 2.518, 2.67], [-1.259, 5.036, 2.67], [-3.777, 5.036, 2.67], [1.259, 2.518, 2.67], [1.259, 5.036, 2.67], [1.259, 7.553, 2.67], [-1.259, 7.553, 2.67], [3.777, 5.036, 2.67], [0.0, 0.0, 3.561], [0.0, 2.518, 3.561], [-2.518, 2.518, 3.561], [-2.518, 5.036, 3.561], [2.518, 2.518, 3.561], [2.518, 5.036, 3.561], [0.0, 5.036, 3.561], [0.0, 7.553, 3.561], [2.527, 3.788, 4.436], [-2.518, 6.282, 4.437], [0.004, 6.295, 4.448], [0.007, 3.775, 4.451], [-2.511, 3.771, 4.452], [2.525, 6.299, 4.455], [-0.001, 8.817, 4.457], [0.004, 1.255, 4.46], [-1.27, 6.276, 5.315], [1.281, 3.785, 5.317], [-3.764, 6.275, 5.339], [-1.266, 3.755, 5.344], [3.77, 3.797, 5.341], [1.273, 6.314, 5.34], [-3.763, 3.774, 5.35], [-1.263, 1.264, 5.36], [1.283, 2.518, 6.174], [-1.269, 7.548, 6.169], [1.269, 5.062, 6.206], [-1.259, 5.005, 6.215], [3.766, 5.07, 6.268], [1.262, 7.571, 6.255], [-1.251, 2.502, 6.262], [-3.766, 5.001, 6.266], [0.007, 5.031, 7.039], [0.061, 2.517, 7.047], [-0.046, 7.555, 7.048], [-2.51, 7.55, 7.055], [5.036, 5.037, 7.157], [2.493, 5.064, 7.165], [-2.492, 5.003, 7.161], [2.517, 7.553, 7.239], [-0.07, 6.276, 7.894], [0.084, 3.793, 7.901], [-0.188, 8.789, 7.953], [0.206, 1.28, 7.952], [2.484, 3.757, 7.978], [-2.468, 6.308, 7.977], [-2.349, 3.723, 8.199], [2.359, 6.346, 8.198], [-3.666, 6.27, 8.742], [3.681, 3.801, 8.744], [1.253, 3.755, 8.765], [-1.236, 6.312, 8.766], [-1.01, 3.689, 8.781], [1.019, 6.377, 8.778], [-3.068, 3.739, 9.57], [3.077, 6.336, 9.569], [-0.022, 2.116, 9.929], [0.036, 7.95, 9.933], [-1.55, 5.031, 10.402], [1.562, 5.032, 10.402], [2.524, 7.548, 11.579], [-3.794, 5.083, 11.901], [3.809, 4.976, 11.902], [-0.035, 3.73, 12.118], [0.048, 6.336, 12.117], [2.521, 2.512, 12.219], [-1.842, 5.08, 13.708], [1.854, 4.982, 13.708], [-0.026, 1.689, 13.688], [0.038, 8.372, 13.69], [-2.512, 7.549, 15.447], [2.523, 7.55, 15.363], [-3.791, 5.043, 15.451], [0.016, 6.292, 15.376], [3.802, 5.025, 15.45], [-0.003, 3.768, 15.371], [-1.771, 5.018, 17.113], [1.784, 5.015, 17.113], [-0.012, 1.786, 17.134], [0.02, 8.287, 17.129], [-2.512, 7.548, 18.826], [2.522, 7.548, 18.817], [-3.77, 5.035, 18.86], [0.006, 6.269, 18.787], [3.781, 5.028, 18.862], [0.006, 3.794, 18.82], [-1.708, 5.078, 20.566], [1.72, 5.08, 20.568], [0.002, 1.832, 20.56], [0.004, 8.207, 20.534]]}, "structure_relaxed_in_r2scan": {"lattice_angstrom": [[5.035, 5.035, 0.0], [-5.035, 5.035, 0.0], [0.001, -0.13, 34.372]], "species": ["Nb", "Ga", "Ga", "Nb", "Ga", "Ga", "Nb", "Nb", "Nb", "Nb", "N", "N", "N", "N", "N", "N", "N", "N", "C", "C", "C", "C", "C", "C", "C", "C", "C", "C", "C", "C", "C", "C", "C", "C", "C", "C", "C", "C", "C", "C", "C", "C", "C", "C", "C", "C", "C", "C", "C", "C", "C", "C", "C", "C", "C", "C", "C", "C", "C", "C", "C", "C", "C", "C", "C", "C", "C", "C", "C", "C", "C", "C", "C", "C", "C", "C", "C", "C", "C", "C", "C", "C", "C", "C", "C", "C", "C", "C", "C", "C", "C", "C", "C", "C", "C", "C", "C", "C", "C", "C", "C", "C", "C", "C", "C", "C", "C", "C", "C", "C", "C", "C", "C", "C", "C", "C", "C", "C", "C", "C", "C", "C", "C", "C", "C", "C", "C", "C", "C", "C", "C", "C", "C", "C", "C", "C", "C", "C", "C", "C", "C", "C", "C", "C", "C", "C", "C", "C", "C", "C", "C", "C", "C", "C", "C", "C", "C", "C", "C", "C", "C", "C", "C", "C", "C", "C", "C", "C", "C", "C", "N", "N", "N", "N", "N", "N", "N", "N", "Nb", "Nb", "Nb", "Nb", "Nb", "Ga", "Ga", "Ga", "Ga", "Nb", "Nb", "Nb", "Nb", "Nb", "Nb", "Nb", "Ga", "Ga", "Ga", "Ga", "Nb", "Nb", "Nb", "Nb", "Nb", "Nb", "Ga", "Ga", "Ga", "Ga", "Nb", "Nb", "Nb", "Nb"], "cartesian_positions_angstrom": [[-2.504, 2.6, -12.127], [-3.744, 5.106, -12.098], [3.735, 5.114, -12.096], [2.502, 2.598, -12.104], [-0.0, 3.954, -11.994], [-0.002, 6.41, -11.91], [-0.007, 8.532, -10.458], [-0.001, 1.769, -10.344], [-2.073, 4.865, -9.931], [2.074, 4.864, -9.93], [1.353, 3.061, -9.472], [-1.347, 3.066, -9.467], [-3.738, 6.047, -8.812], [3.738, 6.049, -8.812], [-3.713, 3.797, -8.789], [3.711, 3.798, -8.787], [-1.247, 6.379, -8.786], [1.25, 6.377, -8.784], [-1.329, 2.34, -8.179], [1.327, 2.339, -8.18], [1.28, 7.587, -8.008], [-1.281, 7.587, -8.008], [1.284, 5.203, -7.974], [-1.283, 5.207, -7.974], [-3.8, 4.96, -7.916], [3.799, 4.961, -7.916], [-0.001, 2.489, -7.256], [0.0, 5.035, -7.166], [2.532, 7.547, -7.143], [-2.534, 7.546, -7.145], [-0.001, 7.571, -7.105], [2.516, 5.052, -7.062], [-2.515, 5.052, -7.062], [-0.0, 10.029, -7.048], [0.001, 3.76, -6.311], [0.0, 1.258, -6.25], [2.488, 3.77, -6.235], [-2.489, 3.771, -6.235], [-0.001, 6.3, -6.232], [2.534, 6.306, -6.209], [-2.536, 6.306, -6.21], [0.0, 8.796, -6.188], [1.243, 3.765, -5.361], [-1.244, 3.766, -5.363], [1.26, 6.301, -5.335], [-1.262, 6.3, -5.336], [-1.25, 1.274, -5.335], [1.249, 1.274, -5.335], [-1.272, 8.802, -5.33], [1.271, 8.801, -5.329], [-1.252, 5.033, -4.46], [1.252, 5.033, -4.46], [1.249, 2.521, -4.451], [-1.249, 2.521, -4.452], [3.776, 5.036, -4.451], [-3.776, 5.036, -4.451], [1.263, 7.553, -4.443], [-1.263, 7.553, -4.444], [0.0, 0.0, -3.561], [0.0, 2.518, -3.561], [-2.518, 2.518, -3.561], [-2.518, 5.036, -3.561], [2.518, 2.518, -3.561], [2.518, 5.036, -3.561], [0.0, 5.036, -3.561], [0.0, 7.553, -3.561], [0.0, 1.259, -2.67], [0.0, 3.777, -2.67], [-2.518, 3.777, -2.67], [-2.518, 6.294, -2.67], [2.518, 3.777, -2.67], [2.518, 6.294, -2.67], [0.0, 6.294, -2.67], [0.0, 8.812, -2.67], [-3.777, 3.777, -1.78], [1.259, 1.259, -1.78], [-1.259, 1.259, -1.78], [-1.259, 3.777, -1.78], [-1.259, 6.294, -1.78], [3.777, 3.777, -1.78], [1.259, 3.777, -1.78], [1.259, 6.294, -1.78], [-3.777, 5.036, -0.89], [1.259, 2.518, -0.89], [-1.259, 2.518, -0.89], [-1.259, 5.036, -0.89], [-1.259, 7.553, -0.89], [3.777, 5.036, -0.89], [1.259, 5.036, -0.89], [1.259, 7.553, -0.89], [-2.518, 2.518, 0.0], [-2.518, 5.036, 0.0], [0.0, 0.0, 0.0], [0.0, 2.518, 0.0], [0.0, 5.036, 0.0], [0.0, 7.553, 0.0], [2.518, 2.518, 0.0], [2.518, 5.036, 0.0], [-2.518, 3.777, 0.89], [-2.518, 6.294, 0.89], [0.0, 1.259, 0.89], [0.0, 3.777, 0.89], [0.0, 6.294, 0.89], [0.0, 8.812, 0.89], [2.518, 3.777, 0.89], [2.518, 6.294, 0.89], [-1.259, 1.259, 1.78], [-1.259, 3.777, 1.78], [-3.777, 3.777, 1.78], [1.259, 1.259, 1.78], [1.259, 3.777, 1.78], [1.259, 6.294, 1.78], [-1.259, 6.294, 1.78], [3.777, 3.777, 1.78], [-1.259, 2.518, 2.67], [-1.259, 5.036, 2.67], [-3.777, 5.036, 2.67], [1.259, 2.518, 2.67], [1.259, 5.036, 2.67], [1.259, 7.553, 2.67], [-1.259, 7.553, 2.67], [3.777, 5.036, 2.67], [0.0, 0.0, 3.561], [0.0, 2.518, 3.561], [-2.518, 2.518, 3.561], [-2.518, 5.036, 3.561], [2.518, 2.518, 3.561], [2.518, 5.036, 3.561], [0.0, 5.036, 3.561], [0.0, 7.553, 3.561], [2.52, 3.787, 4.443], [-2.52, 6.284, 4.442], [0.0, 6.296, 4.451], [-0.002, 3.775, 4.451], [-2.519, 3.771, 4.455], [2.519, 6.299, 4.454], [-0.0, 8.817, 4.459], [-0.0, 1.254, 4.459], [-1.272, 6.284, 5.323], [1.271, 3.788, 5.322], [-3.766, 6.277, 5.34], [-1.268, 3.765, 5.347], [3.766, 3.794, 5.34], [1.267, 6.305, 5.346], [-3.77, 3.772, 5.358], [-1.266, 1.262, 5.358], [1.278, 2.52, 6.185], [-1.278, 7.552, 6.184], [1.265, 5.054, 6.227], [-1.267, 5.017, 6.227], [3.764, 5.063, 6.266], [1.252, 7.56, 6.261], [-1.254, 2.51, 6.261], [-3.765, 5.007, 6.266], [-0.001, 5.037, 7.075], [0.06, 2.519, 7.068], [-0.061, 7.554, 7.068], [-2.518, 7.554, 7.085], [5.035, 5.035, 7.15], [2.49, 5.059, 7.171], [-2.492, 5.011, 7.172], [2.517, 7.551, 7.213], [-0.096, 6.284, 7.947], [0.093, 3.79, 7.946], [-0.171, 8.786, 7.954], [0.169, 1.286, 7.952], [2.49, 3.757, 8.016], [-2.492, 6.314, 8.015], [-2.352, 3.724, 8.16], [2.348, 6.342, 8.16], [-3.717, 6.29, 8.769], [3.714, 3.781, 8.77], [1.272, 3.788, 8.83], [-1.275, 6.286, 8.83], [-1.021, 3.651, 8.813], [1.018, 6.42, 8.814], [-3.079, 3.808, 9.437], [3.077, 6.262, 9.434], [-0.149, 1.96, 9.953], [0.147, 8.11, 9.954], [-1.672, 4.938, 10.417], [1.674, 5.135, 10.419], [2.516, 7.556, 12.144], [-3.8, 5.105, 12.016], [3.804, 4.977, 12.016], [0.01, 3.723, 12.114], [-0.012, 6.347, 12.118], [2.518, 2.526, 12.411], [-1.805, 5.003, 13.785], [1.804, 5.055, 13.783], [-0.064, 1.731, 13.796], [0.07, 8.341, 13.79], [-2.518, 7.55, 15.531], [2.517, 7.554, 15.502], [-3.782, 5.056, 15.528], [-0.008, 6.292, 15.506], [3.78, 5.02, 15.528], [0.006, 3.772, 15.507], [-1.785, 5.029, 17.217], [1.781, 5.016, 17.216], [-0.007, 1.772, 17.236], [0.01, 8.307, 17.222], [-2.51, 7.549, 18.922], [2.509, 7.552, 18.904], [-3.776, 5.039, 18.961], [0.0, 6.28, 18.884], [3.773, 5.042, 18.958], [-0.001, 3.777, 18.925], [-1.716, 5.078, 20.657], [1.713, 5.081, 20.655], [0.012, 1.818, 20.683], [-0.02, 8.227, 20.62]]}}, {"contact_face": "(100)", "contact_strains_percent": [3.1, 1.4], "area_angstrom2": 50.7, "formula": "C152Ga14N16Nb24", "electron_barrier_eV": 3.81, "hole_barrier_eV": 1.49, "interface_energy_J_per_m2": 3.08, "rough_electron_barriers_at_the_semiconductors_upper_and_lower_faces_from_the_field_in_its_middle_eV": [3.6, 4.01], "k_mesh": [4, 4, 1], "largest_force_eV_per_angstrom": 0.262, "relaxation_settled": true, "thickest_mixed_layer_angstrom": 0.0, "contact_atoms": 38, "contact_atoms_over_3.6_angstrom_from_the_semiconductors": 26, "structure_from_the_learned_potential": {"lattice_angstrom": [[5.035, 5.035, 0.0], [-5.035, 5.035, 0.0], [-2.003, -0.565, 31.99]], "species": ["Ga", "Ga", "Nb", "Nb", "Ga", "Ga", "Nb", "Nb", "Nb", "Nb", "N", "N", "N", "N", "N", "N", "N", "N", "C", "C", "C", "C", "C", "C", "C", "C", "C", "C", "C", "C", "C", "C", "C", "C", "C", "C", "C", "C", "C", "C", "C", "C", "C", "C", "C", "C", "C", "C", "C", "C", "C", "C", "C", "C", "C", "C", "C", "C", "C", "C", "C", "C", "C", "C", "C", "C", "C", "C", "C", "C", "C", "C", "C", "C", "C", "C", "C", "C", "C", "C", "C", "C", "C", "C", "C", "C", "C", "C", "C", "C", "C", "C", "C", "C", "C", "C", "C", "C", "C", "C", "C", "C", "C", "C", "C", "C", "C", "C", "C", "C", "C", "C", "C", "C", "C", "C", "C", "C", "C", "C", "C", "C", "C", "C", "C", "C", "C", "C", "C", "C", "C", "C", "C", "C", "C", "C", "C", "C", "C", "C", "C", "C", "C", "C", "C", "C", "C", "C", "C", "C", "C", "C", "C", "C", "C", "C", "C", "C", "C", "C", "C", "C", "C", "C", "C", "C", "C", "C", "C", "C", "N", "N", "N", "N", "N", "N", "N", "N", "Nb", "Nb", "Ga", "Ga", "Nb", "Nb", "Nb", "Nb", "Ga", "Ga", "Nb", "Nb", "Ga", "Ga", "Nb", "Nb", "Nb", "Nb", "Ga", "Ga", "Nb", "Nb", "Ga", "Ga", "Nb", "Nb", "Nb", "Nb"], "cartesian_positions_angstrom": [[0.726, 8.414, -12.693], [3.247, 5.892, -12.692], [-0.117, 2.756, -11.859], [-2.635, 5.275, -11.86], [-0.71, 7.094, -11.324], [1.807, 4.576, -11.324], [2.237, 7.175, -10.408], [-0.278, 9.694, -10.407], [-0.397, 4.943, -9.856], [2.123, 2.428, -9.857], [-3.674, 5.588, -9.553], [-1.16, 3.065, -9.551], [3.76, 6.03, -8.892], [1.243, 8.539, -8.886], [1.184, 6.233, -8.771], [3.703, 3.718, -8.773], [1.154, 3.91, -8.687], [-1.369, 6.424, -8.686], [-3.696, 4.824, -8.261], [-1.189, 2.312, -8.252], [1.191, 7.454, -7.963], [3.72, 4.944, -7.966], [-1.256, 5.209, -7.935], [1.264, 2.698, -7.935], [-1.238, 7.609, -7.909], [1.28, 5.087, -7.911], [-2.525, 4.993, -7.206], [-0.002, 2.478, -7.206], [2.518, 7.509, -7.18], [0.016, 10.02, -7.184], [-0.005, 5.083, -7.048], [2.515, 5.038, -7.036], [2.508, 2.573, -7.041], [-0.006, 7.551, -7.032], [0.016, 1.237, -6.295], [-2.498, 3.75, -6.295], [-0.037, 3.771, -6.244], [-2.549, 6.287, -6.247], [2.54, 6.302, -6.218], [0.016, 8.818, -6.217], [2.514, 3.788, -6.15], [0.002, 6.3, -6.16], [-1.271, 3.764, -5.353], [1.256, 1.247, -5.36], [-1.241, 1.262, -5.353], [-3.761, 3.77, -5.361], [-1.274, 6.282, -5.322], [1.241, 3.766, -5.321], [3.782, 3.782, -5.305], [1.266, 6.306, -5.316], [-1.256, 2.519, -4.456], [-3.769, 5.031, -4.458], [-1.27, 5.028, -4.449], [1.25, 2.509, -4.452], [3.787, 5.043, -4.446], [1.265, 7.553, -4.447], [1.252, 5.035, -4.442], [-1.258, 7.543, -4.442], [0.0, 0.0, -3.561], [0.0, 2.518, -3.561], [-2.518, 2.518, -3.561], [-2.518, 5.036, -3.561], [2.518, 2.518, -3.561], [2.518, 5.036, -3.561], [0.0, 5.036, -3.561], [0.0, 7.553, -3.561], [0.0, 1.259, -2.67], [0.0, 3.777, -2.67], [-2.518, 3.777, -2.67], [-2.518, 6.294, -2.67], [2.518, 3.777, -2.67], [2.518, 6.294, -2.67], [0.0, 6.294, -2.67], [0.0, 8.812, -2.67], [-3.777, 3.777, -1.78], [1.259, 1.259, -1.78], [-1.259, 1.259, -1.78], [-1.259, 3.777, -1.78], [-1.259, 6.294, -1.78], [3.777, 3.777, -1.78], [1.259, 3.777, -1.78], [1.259, 6.294, -1.78], [-3.777, 5.036, -0.89], [1.259, 2.518, -0.89], [-1.259, 2.518, -0.89], [-1.259, 5.036, -0.89], [-1.259, 7.553, -0.89], [3.777, 5.036, -0.89], [1.259, 5.036, -0.89], [1.259, 7.553, -0.89], [-2.518, 2.518, 0.0], [-2.518, 5.036, 0.0], [0.0, 0.0, 0.0], [0.0, 2.518, 0.0], [0.0, 5.036, 0.0], [0.0, 7.553, 0.0], [2.518, 2.518, 0.0], [2.518, 5.036, 0.0], [-2.518, 3.777, 0.89], [-2.518, 6.294, 0.89], [0.0, 1.259, 0.89], [0.0, 3.777, 0.89], [0.0, 6.294, 0.89], [0.0, 8.812, 0.89], [2.518, 3.777, 0.89], [2.518, 6.294, 0.89], [-1.259, 1.259, 1.78], [-1.259, 3.777, 1.78], [-3.777, 3.777, 1.78], [1.259, 1.259, 1.78], [1.259, 3.777, 1.78], [1.259, 6.294, 1.78], [-1.259, 6.294, 1.78], [3.777, 3.777, 1.78], [-1.259, 2.518, 2.67], [-1.259, 5.036, 2.67], [-3.777, 5.036, 2.67], [1.259, 2.518, 2.67], [1.259, 5.036, 2.67], [1.259, 7.553, 2.67], [-1.259, 7.553, 2.67], [3.777, 5.036, 2.67], [0.0, 0.0, 3.561], [0.0, 2.518, 3.561], [-2.518, 2.518, 3.561], [-2.518, 5.036, 3.561], [2.518, 2.518, 3.561], [2.518, 5.036, 3.561], [0.0, 5.036, 3.561], [0.0, 7.553, 3.561], [-0.009, 1.257, 4.448], [0.005, 8.812, 4.45], [2.512, 3.777, 4.449], [-2.521, 6.292, 4.448], [-0.005, 3.783, 4.454], [0.007, 6.294, 4.451], [2.526, 6.294, 4.449], [-2.516, 3.777, 4.454], [3.778, 6.295, 5.335], [-1.254, 8.8, 5.332], [1.244, 3.786, 5.333], [-3.784, 6.296, 5.335], [-1.258, 3.782, 5.35], [1.263, 8.814, 5.343], [1.266, 6.304, 5.344], [-1.256, 6.288, 5.344], [1.242, 2.524, 6.193], [3.785, 5.03, 6.215], [-1.263, 2.511, 6.218], [1.258, 5.064, 6.23], [-1.247, 7.53, 6.24], [-3.784, 5.029, 6.242], [-1.257, 5.045, 6.259], [1.263, 7.559, 6.252], [2.494, 2.516, 7.057], [2.536, 5.055, 7.083], [-0.014, 2.498, 7.083], [5.019, 5.022, 7.118], [0.014, 5.044, 7.143], [-2.495, 2.534, 7.138], [-2.516, 5.04, 7.145], [0.021, 7.554, 7.166], [2.521, 3.796, 7.925], [-2.691, 6.308, 7.945], [0.01, 3.731, 7.944], [-0.047, 1.239, 8.035], [2.6, 6.285, 8.043], [-0.017, 8.808, 8.048], [-2.5, 3.799, 8.07], [0.155, 6.335, 8.134], [1.32, 3.67, 8.741], [1.186, 1.232, 8.757], [3.701, 3.768, 8.843], [-1.192, 3.812, 8.845], [1.452, 6.246, 8.879], [3.801, 6.25, 8.881], [1.23, 8.785, 8.932], [-0.56, 6.437, 9.418], [-2.382, 7.22, 9.876], [0.365, 4.747, 10.127], [-1.348, 2.638, 10.516], [-3.917, 5.076, 10.525], [0.935, 7.384, 10.728], [3.448, 4.988, 10.788], [0.743, 2.397, 12.229], [-1.806, 4.899, 12.241], [-1.37, 7.775, 12.353], [1.247, 5.27, 12.481], [-1.991, 2.178, 13.205], [-4.541, 4.675, 13.198], [-0.122, 4.036, 14.177], [-2.647, 6.551, 14.169], [2.641, 4.24, 14.535], [0.109, 6.784, 14.508], [0.104, 1.74, 15.475], [-2.408, 4.254, 15.464], [2.408, 6.557, 15.819], [-0.096, 9.075, 15.824], [0.537, 4.691, 16.696], [-1.977, 7.207, 16.692], [-1.359, 2.797, 17.539], [-3.87, 5.313, 17.54], [3.499, 5.109, 17.945], [0.979, 7.624, 17.95], [0.979, 2.622, 18.712], [-1.534, 5.142, 18.713]]}, "structure_relaxed_in_r2scan": {"lattice_angstrom": [[5.035, 5.035, 0.0], [-5.035, 5.035, 0.0], [-2.009, -0.497, 31.967]], "species": ["Ga", "Ga", "Nb", "Nb", "Ga", "Ga", "Nb", "Nb", "Nb", "Nb", "N", "N", "N", "N", "N", "N", "N", "N", "C", "C", "C", "C", "C", "C", "C", "C", "C", "C", "C", "C", "C", "C", "C", "C", "C", "C", "C", "C", "C", "C", "C", "C", "C", "C", "C", "C", "C", "C", "C", "C", "C", "C", "C", "C", "C", "C", "C", "C", "C", "C", "C", "C", "C", "C", "C", "C", "C", "C", "C", "C", "C", "C", "C", "C", "C", "C", "C", "C", "C", "C", "C", "C", "C", "C", "C", "C", "C", "C", "C", "C", "C", "C", "C", "C", "C", "C", "C", "C", "C", "C", "C", "C", "C", "C", "C", "C", "C", "C", "C", "C", "C", "C", "C", "C", "C", "C", "C", "C", "C", "C", "C", "C", "C", "C", "C", "C", "C", "C", "C", "C", "C", "C", "C", "C", "C", "C", "C", "C", "C", "C", "C", "C", "C", "C", "C", "C", "C", "C", "C", "C", "C", "C", "C", "C", "C", "C", "C", "C", "C", "C", "C", "C", "C", "C", "C", "C", "C", "C", "C", "C", "N", "N", "N", "N", "N", "N", "N", "N", "Nb", "Nb", "Ga", "Ga", "Nb", "Nb", "Nb", "Nb", "Ga", "Ga", "Nb", "Nb", "Ga", "Ga", "Nb", "Nb", "Nb", "Nb", "Ga", "Ga", "Nb", "Nb", "Ga", "Ga", "Nb", "Nb", "Nb", "Nb"], "cartesian_positions_angstrom": [[0.724, 8.414, -12.704], [3.249, 5.892, -12.695], [-0.091, 2.743, -11.871], [-2.609, 5.258, -11.869], [-0.698, 7.111, -11.308], [1.816, 4.593, -11.308], [2.253, 7.195, -10.413], [-0.261, 9.713, -10.412], [-0.457, 4.917, -9.855], [2.062, 2.397, -9.855], [-3.665, 5.577, -9.55], [-1.146, 3.062, -9.554], [3.769, 6.019, -8.904], [1.255, 8.541, -8.904], [1.194, 6.249, -8.786], [3.71, 3.729, -8.787], [1.164, 3.904, -8.701], [-1.354, 6.423, -8.7], [-3.702, 4.822, -8.259], [-1.18, 2.303, -8.266], [1.199, 7.463, -7.981], [3.711, 4.942, -7.981], [-1.246, 5.207, -7.941], [1.267, 2.686, -7.944], [-1.24, 7.6, -7.923], [1.279, 5.082, -7.925], [-2.516, 5.01, -7.202], [-0.001, 2.491, -7.2], [2.541, 7.511, -7.194], [0.014, 10.028, -7.19], [-0.008, 5.09, -7.053], [2.514, 5.032, -7.049], [2.506, 2.575, -7.055], [-0.002, 7.546, -7.053], [0.012, 1.242, -6.293], [-2.502, 3.761, -6.296], [-0.03, 3.778, -6.249], [-2.553, 6.298, -6.252], [2.539, 6.3, -6.228], [0.024, 8.812, -6.229], [2.514, 3.791, -6.166], [-0.002, 6.308, -6.166], [-1.265, 3.778, -5.362], [1.25, 1.258, -5.361], [-1.244, 1.259, -5.354], [-3.758, 3.778, -5.357], [-1.28, 6.294, -5.331], [1.239, 3.778, -5.325], [3.786, 3.784, -5.321], [1.269, 6.304, -5.317], [-1.253, 2.522, -4.463], [-3.771, 5.038, -4.463], [-1.269, 5.038, -4.452], [1.248, 2.518, -4.453], [3.785, 5.036, -4.45], [1.267, 7.559, -4.45], [1.255, 5.04, -4.441], [-1.261, 7.555, -4.442], [0.0, 0.0, -3.561], [0.0, 2.518, -3.561], [-2.518, 2.518, -3.561], [-2.518, 5.036, -3.561], [2.518, 2.518, -3.561], [2.518, 5.036, -3.561], [0.0, 5.036, -3.561], [0.0, 7.553, -3.561], [0.0, 1.259, -2.67], [0.0, 3.777, -2.67], [-2.518, 3.777, -2.67], [-2.518, 6.294, -2.67], [2.518, 3.777, -2.67], [2.518, 6.294, -2.67], [0.0, 6.294, -2.67], [0.0, 8.812, -2.67], [-3.777, 3.777, -1.78], [1.259, 1.259, -1.78], [-1.259, 1.259, -1.78], [-1.259, 3.777, -1.78], [-1.259, 6.294, -1.78], [3.777, 3.777, -1.78], [1.259, 3.777, -1.78], [1.259, 6.294, -1.78], [-3.777, 5.036, -0.89], [1.259, 2.518, -0.89], [-1.259, 2.518, -0.89], [-1.259, 5.036, -0.89], [-1.259, 7.553, -0.89], [3.777, 5.036, -0.89], [1.259, 5.036, -0.89], [1.259, 7.553, -0.89], [-2.518, 2.518, 0.0], [-2.518, 5.036, 0.0], [0.0, 0.0, 0.0], [0.0, 2.518, 0.0], [0.0, 5.036, 0.0], [0.0, 7.553, 0.0], [2.518, 2.518, 0.0], [2.518, 5.036, 0.0], [-2.518, 3.777, 0.89], [-2.518, 6.294, 0.89], [0.0, 1.259, 0.89], [0.0, 3.777, 0.89], [0.0, 6.294, 0.89], [0.0, 8.812, 0.89], [2.518, 3.777, 0.89], [2.518, 6.294, 0.89], [-1.259, 1.259, 1.78], [-1.259, 3.777, 1.78], [-3.777, 3.777, 1.78], [1.259, 1.259, 1.78], [1.259, 3.777, 1.78], [1.259, 6.294, 1.78], [-1.259, 6.294, 1.78], [3.777, 3.777, 1.78], [-1.259, 2.518, 2.67], [-1.259, 5.036, 2.67], [-3.777, 5.036, 2.67], [1.259, 2.518, 2.67], [1.259, 5.036, 2.67], [1.259, 7.553, 2.67], [-1.259, 7.553, 2.67], [3.777, 5.036, 2.67], [0.0, 0.0, 3.561], [0.0, 2.518, 3.561], [-2.518, 2.518, 3.561], [-2.518, 5.036, 3.561], [2.518, 2.518, 3.561], [2.518, 5.036, 3.561], [0.0, 5.036, 3.561], [0.0, 7.553, 3.561], [0.001, 1.255, 4.443], [0.002, 8.809, 4.45], [2.52, 3.775, 4.45], [-2.514, 6.292, 4.453], [-0.002, 3.785, 4.446], [0.002, 6.295, 4.453], [2.516, 6.295, 4.448], [-2.517, 3.778, 4.454], [3.777, 6.293, 5.326], [-1.249, 8.801, 5.342], [1.252, 3.786, 5.326], [-3.78, 6.285, 5.33], [-1.257, 3.784, 5.345], [1.258, 8.808, 5.344], [1.26, 6.306, 5.345], [-1.251, 6.286, 5.354], [1.248, 2.521, 6.188], [3.785, 5.031, 6.213], [-1.262, 2.516, 6.22], [1.267, 5.055, 6.227], [-1.254, 7.533, 6.245], [-3.781, 5.021, 6.235], [-1.255, 5.041, 6.262], [1.27, 7.56, 6.254], [2.491, 2.518, 7.064], [2.545, 5.046, 7.09], [-0.012, 2.493, 7.086], [5.02, 5.022, 7.128], [0.021, 5.04, 7.149], [-2.496, 2.522, 7.144], [-2.526, 5.047, 7.145], [0.024, 7.55, 7.169], [2.512, 3.797, 7.93], [-2.681, 6.315, 7.94], [0.007, 3.72, 7.944], [-0.032, 1.246, 8.035], [2.614, 6.28, 8.038], [-0.015, 8.808, 8.049], [-2.514, 3.792, 8.051], [0.183, 6.329, 8.125], [1.318, 3.684, 8.768], [1.198, 1.241, 8.762], [3.7, 3.738, 8.847], [-1.218, 3.84, 8.84], [1.468, 6.249, 8.887], [3.812, 6.276, 8.884], [1.223, 8.788, 8.924], [-0.542, 6.459, 9.389], [-2.358, 7.162, 9.872], [0.246, 4.772, 10.084], [-1.362, 2.615, 10.5], [-3.892, 5.083, 10.541], [0.901, 7.416, 10.693], [3.436, 4.982, 10.728], [0.778, 2.516, 12.214], [-1.725, 5.012, 12.234], [-1.37, 7.832, 12.338], [1.226, 5.331, 12.431], [-2.01, 2.235, 13.189], [-4.558, 4.709, 13.204], [-0.116, 4.084, 14.178], [-2.649, 6.608, 14.152], [2.639, 4.297, 14.481], [0.119, 6.838, 14.466], [0.091, 1.772, 15.437], [-2.43, 4.301, 15.424], [2.404, 6.6, 15.798], [-0.11, 9.112, 15.813], [0.55, 4.742, 16.676], [-1.973, 7.249, 16.664], [-1.356, 2.863, 17.516], [-3.869, 5.376, 17.523], [3.49, 5.163, 17.918], [0.974, 7.676, 17.927], [0.97, 2.683, 18.715], [-1.533, 5.21, 18.707]]}}], "notes_on_the_results": {"notes": ["the search could add or remove atoms at the chemical potentials given, as if from a reservoir, and the interface energy includes what that gained; had the two crystals been their only source, with pure elements left over, the same cells would give 3.08 J/m², or less if those elements reacted in turn"]}, "run_times": ["structure search with the learned potential PET-MAD, 2 runs (206 to 212 atoms): 1,728 to 1,780 s each on 16 vCPUs (AMD EPYC).", "r²SCAN relaxation in our DFT code, 2 runs (206 to 212 atoms): 344 to 349 s each on 16 vCPUs (AMD EPYC).", "r²SCAN single point in our DFT code, 2 runs (206 to 212 atoms): 620 to 995 s each on 16 vCPUs (AMD EPYC, Intel Xeon)."]}